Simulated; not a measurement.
{"formula": "Y2Sc3Sb2", "space_group": "C2/m", "property": "electric field gradients and quadrupole couplings", "method": {"name": "r²SCAN+rVV10", "program": "dft", "known_error": "These runs use the DFT code's usual PAW data, as the ground state did."}, "notes": ["The gradients are for atoms at rest. Vzz is the tensor's principal value of largest size. A coupling is the size of eQVzz/h, for the isotope's tabulated quadrupole moment Q (Stone, IAEA, INDC(NDS)-0833, 2021). A site's number counts its element's sites in the structure's order.", "Spin–orbit coupling is left out, which can move the gradients at and beside Sb. In our tests it moved some heavy elements' by next to nothing, and Bi's in Bi₂Se₃ by over half.", "The gradients are those of the magnetic state, whose order, uneven filling of the orbitals or slight distortion can give a site a gradient or an asymmetry that the structure's symmetry forbids. Where it makes a site's atoms differ, the largest is given. An NQR line leaves out the hyperfine field of that order, which would split it.", "The remaining notes are on the crystal's structure and ground state.", "r²SCAN+rVV10 can give a metal moments that are too large, or that the real one lacks, and can choose the wrong order."], "caution": "Some of these results are doubtful; see the notes after them.", "structure": {"cell": {"a": 11.521, "b": 4.155, "c": 8.197, "beta": 111.92}, "sites": [["Y", "4i", 0.3668, 0, 0.2147], ["Sc", "2a", 0, 0, 0], ["Sc", "4i", 0.123, 0, 0.4432], ["Sb", "4i", 0.3372, 0, 0.7928]], "relaxed_in": "r²SCAN+rVV10", "starting_structure": "a calculated one from the Alexandria database"}, "values": {"sites": {"Y": {"Vzz_1e21_V_per_m2": -3.95, "asymmetry": 0.12}, "Sc1": {"Vzz_1e21_V_per_m2": -1.45, "asymmetry": 0.4, "isotope": "45Sc", "quadrupole_coupling_size_MHz": 7.73, "highest_NQR_line_MHz": 1.63}, "Sc2": {"Vzz_1e21_V_per_m2": 1.44, "asymmetry": 0.48, "isotope": "45Sc", "quadrupole_coupling_size_MHz": 7.68, "highest_NQR_line_MHz": 1.61}, "Sb": {"Vzz_1e21_V_per_m2": 7.64, "asymmetry": 0.95, "Vzz_axis": "at 89° to its shortest bond (to Sc)", "isotope": "121Sb", "quadrupole_coupling_size_MHz": 100, "highest_NQR_line_MHz": 26.8}}}, "ground_state": {"method": "r²SCAN+rVV10", "program": "dft", "energy_above_hull_meV_per_atom": 102, "magnetic_order": "antiferromagnetic", "kind_of_order_is_decided_in_this_method": false}, "notes_on_the_results": {"notes": ["By Löwdin's projections in the DFT code, Sb's p orbital along the axis of Vzz holds 1.33 electrons, and the two across it 1.35 each on average. These counts move charge from anions to cations, so they compare only between sites with like neighbours, and to about 0.03 electron. In our tests an imbalance of under 0.2 electron followed the gradient poorly.", "At Y, Sc1 and Sc2, a coarser mesh of k-points may change the gradient by up to a quarter, or by 0.04 × 10²¹ V/m² where it is small.", "Where the asymmetry is near 1, Vzz's sign and axis say little.", "The remaining notes are on the crystal's structure and ground state.", "The magnetic order is undecided, since the lowest states are too close to rank with confidence."]}, "run_times": {"this_property": ["r²SCAN+rVV10 single point with electric field gradients (14 atoms, 576 k-points, spin-polarised): 2.5 min on 16 vCPUs (Intel Xeon).", "r²SCAN+rVV10 single point with electric field gradients on a coarser k-mesh as a check (14 atoms, 288 k-points, spin-polarised): 99 s on 16 vCPUs (Intel Xeon).", "r²SCAN+rVV10 single point, 2 runs (14 atoms, 288 k-points, spin-polarised): 54 s to 2.2 min each on 16 vCPUs (AMD EPYC).", "Together these used 1.9 vCPU-hours."]}}